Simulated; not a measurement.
{"formula": "SrSiN2", "space_group": "P2_1/c", "property": "point defect", "of": {"defect": "P on Si's site"}, "method": {"name": "DD-RSH-CAM supercell at one k-point, with the atoms held where r²SCAN left them after a search in PBEsol, and corrected for its size", "program": "VASP 6.6.1, with our DFT code for the band gap and the permittivities, and pydefect 0.10.1 for the correction", "known_error": "Seventeen donors' levels were 0.19 eV from measured ones on average, but the six deeper than 0.1 eV were 0.4 off and the worst 1.7."}, "notes": ["Charges from +1 to −1 were calculated, in a supercell of 64 atoms whose images lie 9.6 Å apart. There, at one mean-value k-point, away from Γ, VASP relaxed nine defect structures with PBEsol, and then, with r²SCAN, the best at each charge that the defect held. A relaxation stops, often at its first step in the second functional, once it is predicted to gain under 4 meV more in the first or 8 meV in the second, and that gain is counted. One that runs out of steps may have up to 50 meV left. The size correction (after Kumagai and Oba) uses a static permittivity of 13.7 to 16.0 by axis.", "Only the nearest neighbours are listed, so longer bonds may be left out.", "The remaining notes are on the crystal's structure and ground state.", "The gap in r²SCAN is typically 20 to 30% too narrow, by our tests."], "caution": "Some of these results are doubtful; see the notes after them.", "structure": {"cell": {"a": 5.995, "b": 7.273, "c": 5.509, "beta": 113.49}, "sites": [["Sr", "4e", 0.1617, 0.0707, 0.3241], ["Si", "4e", 0.3926, 0.6413, 0.4343], ["N", "4e", 0.2819, 0.7274, 0.1188], ["N", "4e", 0.2932, 0.0899, 0.9162]], "relaxed_in": "r²SCAN", "starting_structure": "a measured one from the Crystallography Open Database"}, "values": {"host_band_gap_eV": 4.84, "stable_charges": null, "transition_levels": [{"charges": "+1/-1", "above_valence_band_eV": null, "below_conduction_band_eV": null}]}, "ground_state": {"method": "r²SCAN", "program": "our DFT code", "energy_above_hull_meV_per_atom": 0, "magnetic_order": "none"}, "notes_on_the_results": {"notes": ["VASP then ran DD-RSH-CAM on two of the defect's structures and on the perfect cell, with the atoms held. Those are the states that were stable in r²SCAN or might become so, and the hybrid hasn't tested any other charge. The valence-band top is the perfect cell's highest level, moved by r²SCAN's step from its k-point to the true top, and the gap of 4.8 eV is DD-RSH-CAM's by our DFT code. DD-RSH-CAM's share of exact exchange falls from 100% at short range to 23% at long range, which is the inverse of the crystal's electronic permittivity, and is half way between at 0.3 Å.", "As the Fermi level rises through the gap, the defect's charge seems to go from +1 to −1. (+1/−1) isn't settled: at a charge of 0, the search for a trapped electron found only one that has at most a quarter of its orbital on any one atom, and whose depth this method can't give. Such a carrier can still be a small polaron that one atom shares with its neighbours. By r²SCAN or r²SCAN+rVV10, with the self-interaction taken out, most that we examined had over two thirds of their orbital on seven atoms. Whatever that state's energy, the charges +1 and −1 cross 3.74 eV above the valence-band top and 1.10 eV below the conduction-band bottom, so the donor level is at least that deep. The charge of −1 may not be stable at all, since the state at a charge of 0 may lie lower.", "Counting from the valence-band top, the study from r²SCAN's energies, in HSE06's gap of 4.1 eV, has (+1/−1) unsettled at 3.11 eV.", "At a charge of +1, it has 4 N at 1.63 to 1.68 Å, where Si had 4 N at 1.71 to 1.77 Å. At a charge of −1, it has 3 N at 1.70 Å, where Si had 4 N at 1.71 to 1.77 Å (of which 1 N is now 2.99 Å away), and lies 0.8 Å off the site."]}, "run_times": {"this_property": ["Our DFT code, r²SCAN DFPT permittivity and Born charges with their ground state (16 atoms, 48 k-points, further k-points of its own for the field's response): 12 s on 16 vCPUs (AMD EPYC).", "Our DFT code, RPA@r²SCAN dielectric matrix at one q-point with its ground state (16 atoms, 4 k-points, 919 empty bands, 150 eV screening cutoff): 19 s on 16 vCPUs (AMD EPYC).", "Our DFT code, DD-RSH-CAM single point (16 atoms, 24 k-points): 33 s on 16 vCPUs (AMD EPYC).", "Our DFT code, DD-RSH-CAM's screened stand-in single point with band energies (16 atoms, 24 k-points, bands at 3 k-points): 80 s on 16 vCPUs (Intel Xeon).", "Our DFT code, r²SCAN single point (16 atoms, 48 k-points): 7 s on 4 vCPUs (AMD EPYC).", "Our DFT code, HSE06 single point with band energies (16 atoms, 24 k-points, bands at 3 k-points): 47 s on 16 vCPUs (AMD EPYC).", "Our DFT code, r²SCAN single point with band energies (16 atoms, 90 k-points, bands at 4 k-points): 13 s on 4 vCPUs (AMD EPYC).", "Our DFT code, r²SCAN DFPT Γ-point phonons, permittivity and Born charges with their ground state (16 atoms, 48 k-points, further k-points of its own for the field's response): 28 s on 16 vCPUs (AMD EPYC).", "pydefect, finite-size charge corrections, 18 runs: 2 to 5 s each on 4 vCPUs, summing to 51 s.", "Its runs, timed or not, include those on the perfect crystal, and the semilocal search for the defect's structures."]}}